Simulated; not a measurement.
{"formula": "ZnCr2O7", "space_group": "P2_1", "property": "Bader charges", "method": {"name": "r²SCAN, with Bader's analysis of the density", "program": "our DFT code", "known_error": "In our tests on over 100 crystals, our DFT code's and VASP's mean charges of an element differed by 0.01 e in the median, and by about 0.3 e at most, in perchlorates, where our DFT code's match a calculation with all the electrons."}, "notes": ["Sites are numbered by element in the order of the structure's list, and are given only where an element's atoms differ by 0.05 e or more.", "A Bader charge is not an oxidation state: in a salt it's usually smaller, and in an alloy it also counts how the atoms share the space.", "Our own script averages the atoms' charges, and gives any maximum of the density on a bond between two like atoms of a non-metal or metalloid to those atoms.", "The remaining notes are on the crystal's structure and ground state.", "In a chromate or an alkali metal's vanadate, the gap in r²SCAN can be too wide, as four were by 15 to 23% in our tests."], "caution": "The crystal's structure or ground state is in some doubt; see the notes after the results.", "structure": {"cell": {"a": 6.043, "b": 7.591, "c": 7.346, "beta": 105.21}, "sites": [["Zn", "2a", 0.0125, 0, 0.1474], ["Cr", "2a", 0.0626, 0.4413, 0.3099], ["Cr", "2a", 0.4406, 0.4923, 0.7054], ["O", "2a", 0.031, 0.5571, 0.1162], ["O", "2a", 0.2549, 0.3974, 0.8019], ["O", "2a", 0.1211, 0.9985, 0.585], ["O", "2a", 0.0354, 0.2328, 0.2599], ["O", "2a", 0.3354, 0.4805, 0.46], ["O", "2a", 0.4687, 0.6909, 0.7633], ["O", "2a", 0.3096, 0.893, 0.2301]], "relaxed_in": "r²SCAN", "starting_structure": "a calculated one from the Materials Project"}, "values": {"mean_charges_e": {"Zn": 1.45, "Cr": 2.21, "O": -0.84}, "charges_of_unlike_sites_e": {"O1": -0.91, "O2": -0.9, "O3": -0.68, "O4": -0.9, "O5": -0.95, "O6": -0.65, "O7": -0.89}, "mean_basin_volumes_Å3": {"Zn": 10.8, "Cr": 7.4, "O": 17.9}}, "ground_state": {"method": "r²SCAN", "program": "our DFT code", "energy_above_hull_meV_per_atom": 52, "magnetic_order": "none"}, "notes_on_the_results": {"notes": ["The basins leave out 7% of the cell, where the density is under 0.001 electrons per bohr³.", "The remaining notes are on the crystal's structure and ground state.", "The crystal's relaxation moved far from the starting structure."]}, "run_times": {"this_property": ["Our DFT code, r²SCAN single point with Bader charges (20 atoms, 120 k-points): 22 s on 16 vCPUs (AMD EPYC)."]}}